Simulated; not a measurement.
{"formula": "FrNp3O9", "space_group": "P-1", "property": "magnetic ordering temperature, exchange couplings and magnons", "method": {"name": "r²SCAN+U (U = 1 eV on Np) fit to collinear orders' energies, with a classical Monte Carlo", "program": "The DFT code and UppASD 6.0.2", "known_error": "Our tests had too few crystals with such spins to give its error."}, "notes": ["The couplings are from the energies of collinear orders, with the relaxed crystal held. 11 runs were made, in cells of up to 26 atoms. The k-meshes have 27 points.", "The Curie–Weiss temperature is much rougher than an ordering temperature, and can have the wrong sign where couplings compete.", "With a U the couplings and magnons may still be too strong. Classical spins order too low, which can hide that in the temperature.", "An element's sites are numbered as they come in the structure.", "The remaining notes are on the crystal's structure and ground state.", "Nearly all the compounds of Fr from which the hull is built are copies of like elements' compounds, so a missing competing phase is likelier than usual.", "The ground state's moments on neptunium are the spins alone, without the orbital moments that spin–orbit coupling brings. The real moments on neptunium, and their order, may be quite different, or they may vanish.", "With spin–orbit coupling a gap in r²SCAN+U is usually too narrow, so it needn't be nearer the real one than the gap without.", "r²SCAN+U can choose the wrong magnetic order, or give one to a crystal that really has none.", "With a U, an order of the f orbitals can distort a crystal far more than it really does."], "values": {"neel_temperature_K": null}, "structure": {"cell": {"a": 4.152, "b": 7.98, "c": 8.032, "alpha": 60.75, "beta": 89.83, "gamma": 89.68}, "sites": [["Fr", "1a", 0, 0, 0], ["Np", "1e", 0.5, 0.5, 0], ["Np", "1f", 0.5, 0, 0.5], ["Np", "1h", 0.5, 0.5, 0.5], ["O", "1b", 0, 0, 0.5], ["O", "1c", 0, 0.5, 0], ["O", "1g", 0, 0.5, 0.5], ["O", "2i", 0.4946, 0.212, 0.5891], ["O", "2i", 0.4987, 0.5943, 0.1774], ["O", "2i", 0.4997, 0.1956, 0.2279]], "relaxed_in": "r²SCAN+U (U = 1 eV on Np)", "starting_structure": "a guess, made by putting other elements into another crystal's structure, with its cell estimated from like compounds, by learned potentials and a fit to DFT's volumes"}, "ground_state": {"method": "r²SCAN+U", "program": "dft", "energy_above_hull_meV_per_atom": 0, "magnetic_order": "antiferromagnetic"}, "notes_on_the_results": {"notes": ["Because of the f moments of Np, none of the figures below is given as a value.", "They are fitted to E = −Σ J e·e over pairs of unit vectors, so a positive J favours parallel spins. There are 7 couplings, out to 5.7 Å, which take in those of longer bonds. The fit misses the energies by 0.10 meV per spin, where those energies span 22 meV per spin. The spins are Np2 1.0, Np1 1.0 and Np3 2.0 μB, by the orders' net moments. Spin–orbit coupling is left out, and the functional describes the f moments of Np badly, so what follows may be far from the truth.", "The chief couplings in meV, each with the first atom's number of such neighbours and how their spins lie: Np2–Np3 −3.74 (2 at 3.99 Å, opposed), +0.26 (2 at 5.74 Å, parallel); Np1–Np3 +1.22 (2 at 4.02 Å, parallel); Np2–Np1 −3.12 (2 at 4.05 Å, opposed); Np2–Np2 −6.42 (2 at 4.15 Å, opposed); Np1–Np1 −6.43 (2 at 4.15 Å, opposed); Np3–Np3 −6.48 (2 at 4.15 Å, opposed).", "All of one atom's couplings add up to: Np2 +27.1, Np1 +21.5, Np3 +23.4 meV. In such a sum each counts as positive where it favours this order. In the model, parallel spins lie 22 meV per spin above this order, with the structure held.", "In the model this order is stable against every small turn, so no spiral, canting or other order lies lower.", "In a classical Monte Carlo (UppASD) it orders at 61 K, against 94 K in mean field. The Curie–Weiss temperature is −70 K for these classical spins.", "Magnons, by UppASD's linear spin-wave theory without anisotropy: their band is 54 meV wide, and long waves travel at 14 km/s in the fastest direction and 7.6 in the slowest.", "With the same couplings, quantum spins that all had one S would have mean-field and Curie–Weiss temperatures (S + 1)/S times as large as these classical ones. But the model's moments differ in size, and if the real spins do too, no such factor holds.", "The remaining notes are on the crystal's structure and ground state.", "The crystal's structure is within 0.1 Å of space group P2/m.", "The crystal's relaxation began in space group P6/mmm with 13 atoms in the primitive cell, and didn't keep that symmetry."]}, "run_times": {"this_property": ["r²SCAN+U single point, 11 runs (26 atoms, 3×3×3 k-mesh, spin-polarised): 42 s to 1.7 min each on 16 vCPUs (Intel Xeon), summing to 15 min.", "UppASD, classical Heisenberg Monte Carlo temperature scan with the model's ground state and spin waves (6 spins and 22 couplings per cell, supercells of some thousands of spins): 15 s on 16 vCPUs (Intel Xeon).", "Together these used 3.9 vCPU-hours."]}}